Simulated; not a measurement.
{"formula": "MnGeF6", "space_group": "P2_1/c", "property": "Bader charges", "method": {"name": "r²SCAN+U (U = 1.7 eV on Mn), with Bader's analysis of the density", "program": "our DFT code", "known_error": "In our tests on over 100 crystals, our DFT code's and VASP's mean charges of an element differed by 0.01 e in the median, and by about 0.3 e at most, in perchlorates, where our DFT code's match a calculation with all the electrons."}, "notes": ["A Bader charge is not an oxidation state: in a salt it's usually smaller, and in an alloy it also counts how the atoms share the space.", "Our own script averages the atoms' charges, and gives any maximum of the density on a bond between two like atoms of a non-metal or metalloid to those atoms.", "The remaining notes are on the crystal's structure and ground state.", "In our tests on five chlorides and bromides, the gap in r²SCAN with a U was up to 1.5 eV too narrow. We have tested no fluoride, whose gap may be several eV too narrow.", "r²SCAN+U can choose the wrong magnetic order, or give one to a crystal that really has none."], "values": {"mean_charges_e": {"Mn": 1.71, "Ge": 2.83, "F": -0.76}, "mean_basin_volumes_Å3": {"Mn": 10.0, "Ge": 5.4, "F": 14.6}}, "structure": {"cell": {"a": 5.173, "b": 5.417, "c": 9.096, "beta": 124.39}, "sites": [["Mn", "2a", 0, 0, 0], ["Ge", "2d", 0.5, 0, 0.5], ["F", "4e", 0.163, 0.1773, 0.4468], ["F", "4e", 0.2771, 0.7197, 0.4477], ["F", "4e", 0.3791, 0.0229, 0.2718]], "relaxed_in": "r²SCAN+U (U = 1.7 eV on Mn)", "starting_structure": "a calculated one from the Alexandria database"}, "ground_state": {"method": "r²SCAN+U", "program": "our DFT code", "energy_above_hull_meV_per_atom": 0, "magnetic_order": "antiferromagnetic"}, "run_times": {"this_property": ["Our DFT code, r²SCAN+U single point with Bader charges (16 atoms, 200 k-points, spin-polarised): 29 s on 16 vCPUs (Intel Xeon)."]}}